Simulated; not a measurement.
{"formula": "LaH2I3", "space_group": "C2/m", "property": "orbital make-up of the electronic states", "method": {"name": "r²SCAN+rVV10, with Löwdin's projections of the states", "program": "our DFT code", "known_error": "In our tests on 61 crystals, our DFT code and VASP agreed within 0.05 eV on a centre and 1 point on a share nine times in ten, but another choice of orbitals often changes a share by 10 to 60% of itself, and typically moves a centre by 0.1 eV, or by 0.3 for an early metal's d and 0.7 for a metal's p."}, "notes": ["Our DFT code projects the states on free atoms' orbitals, made orthogonal by Löwdin's method, and our own script averages over energy, so counts and shares are approximate.", "A shell's centre is the mean energy of the middle 80% of its filled states, over all its element's atoms, and its marks are the means around their 10% and 90% points. Its count includes its share of the bonds, so a formally empty shell has one too.", "Energies are from the valence-band top, and states are counted down to −12 eV, or −17 for La 5d and I 5p. A shell may have gaps between its marks, so its centre is a mean and needn't be a level. Weight in a distant band can pull a mark far out, and the centre too.", "The shares of the highest filled and the lowest empty state are means over any states that are degenerate with them. Those within 0.3 eV can differ, since a flatter band nearby can outweigh that state.", "The rest of the states lies in shells that aren't named, such as most elements' outer s, or in no orbital, as between the atoms. Most metals' empty p shells aren't projected on, so their neighbours' counts and shares take in part of that weight.", "The d shell of La is wide enough to take in part of the neighbours' states, so its weight in the filled states can be too high.", "The f shell of La is empty in the free atom, so its count is mixed in from other states, and its weight in the filled states depends much on the projection.", "r²SCAN puts the empty f levels of La too low, so their share of the lowest empty states can be too high.", "These states are calculated without spin–orbit coupling, which would split I 5p.", "The remaining notes are on the crystal's structure and ground state.", "The gap of a halide in r²SCAN+rVV10 is typically 25 to 35% too narrow, by our tests.", "With spin–orbit coupling a gap in r²SCAN+rVV10 is usually too narrow, so it needn't be nearer the real one than the gap without."], "structure": {"cell": {"a": 13.587, "b": 8.382, "c": 8.28, "beta": 111.34}, "sites": [["La", "2a", 0, 0, 0], ["La", "2c", 0, 0, 0.5], ["H", "4i", 0.3365, 0, 0.3347], ["H", "4i", 0.3759, 0, 0.2914], ["I", "4i", 0.1922, 0, 0.8649], ["I", "8j", 0.0947, 0.2512, 0.3058]], "relaxed_in": "r²SCAN+rVV10", "starting_structure": "a calculated one from the Alexandria database"}, "values": {"filled_shells": {"La 5d": {"electrons_per_atom": 1.7, "centre_eV": null, "lower_mark_eV": null, "upper_mark_eV": -0.9}, "La 4f": {"electrons_per_atom": 0.2, "centre_eV": -0.79, "lower_mark_eV": -2.6, "upper_mark_eV": -0.3}, "H 1s": {"electrons_per_atom": 1.0, "centre_eV": -4.36, "lower_mark_eV": -4.4, "upper_mark_eV": -4.1}, "I 5p": {"electrons_per_atom": 5.3, "centre_eV": -1.2, "lower_mark_eV": -2.1, "upper_mark_eV": -0.3}}, "shares_within_0.3_eV_of_the_valence_band_top_percent": {"I 5p": 97, "La 4f": 2, "La 5d": 1, "the rest": 1}, "shares_within_0.3_eV_of_the_conduction_band_bottom_percent": {"La 5d": 74, "I 5p": 10, "La 4f": 7, "the rest": 9}, "shares_of_the_highest_filled_state_percent": {"I 5p": 99, "La 4f": 1}, "shares_of_the_lowest_empty_state_percent": {"La 5d": 79, "I 5p": 9, "H 1s": 1, "the rest": 11}}, "ground_state": {"method": "r²SCAN+rVV10", "program": "our DFT code", "energy_above_hull_meV_per_atom": 93, "magnetic_order": "none"}, "notes_on_the_results": {"notes": ["Part of La 5d lies far down, among the s bands, which pull its lower mark down to −10.0 eV, and can pull its centre too, which comes out at −2.32 eV, so neither is given as a value.", "The remaining notes are on the crystal's structure and ground state.", "The crystal's relaxation began in space group P-1 with 12 atoms in the primitive cell, and ended within 0.03 Å of the higher symmetry of space group C2/m."]}, "run_times": {"this_property": ["Our DFT code, r²SCAN+rVV10 single point with density of states (12 atoms, 4×4×4 k-mesh, 8×8×8 k-mesh for the density of states): 2.2 min on 16 vCPUs (Intel Xeon)."]}}